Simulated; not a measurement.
{"formula": "Ti3Fe2Sn3", "space_group": "P-62m", "property": "relaxed structure and formation energy", "method": {"name": "r²SCAN", "program": "dft", "known_error": "On magnetic metals in our tests, it missed measured formation enthalpies by 0.08 eV per atom and volumes by 2% on average. Its competing phases and elements may have used any of our builds. Put on one zero, their energies agreed within 0.13 meV per atom in nine of ten, but about one magnetic run in fifty ended in another state."}, "notes": ["A learned potential took the relaxation's first steps, and DFT finished it. No distortion of lower symmetry was looked for, except any that an order of spins or orbitals brings, so the crystal may be unstable against one.", "The values with spin–orbit coupling rest on a further run, with no atom moved and the spins started along c. All the others leave it out.", "The hull is built from a list of measured and predicted phases of these elements, in the same method. Most of those were relaxed by a learned potential and then loosely by DFT, which in a few left the potential's cell as it was.", "In our tests the cohesive energies of 22 transition metals missed by 0.4 eV per atom on average, and a compound carries its elements' errors in proportion.", "The states at the Fermi level are averaged over about 0.1 eV.", "Our list of phases has no other structure of this formula, so none was compared.", "r²SCAN puts the magnetic metals Cr, Fe and Co too low in energy beside many of their compounds, so one that has been made can seem unstable, most of all where that element is among its competing phases. In our tests, the formation energies of CoSb, Co₂P, Zr₂Co, HfCo₂, FeGe, FeSi and Cr₃Si lay about 0.1 to 0.2 eV per atom above measured ones, but those of Pt's alloys with Cr or Fe (CrPt₃, FePt, FePt₃ and Fe₃Pt) lay about as far below. r²SCAN puts grey tin, the reference for Sn, about 0.1 eV per atom too far below white tin, the metal (against the real difference in Mehl et al., arXiv:2010.07168). So a metal's formation energy can be about 0.1 eV too high for each Sn atom, as our fit to measured intermetallics also finds, with a wide scatter. That changes its energy above the hull only where elemental Sn is a competing phase.", "r²SCAN can give a metal moments that are too large, or that the real one lacks, and can choose the wrong order."], "structure": {"cell": {"a": 7.111, "c": 3.138}, "sites": [["Ti", "3f", 0.4027, 0, 0], ["Fe", "2d", "1/3", "2/3", 0.5], ["Sn", "3g", 0.7432, 0, 0.5]], "relaxed_in": "r²SCAN", "before_relaxation": {"source": "a calculated one from the Alexandria database", "space_group": "P-62m", "cell": {"a": 7.117, "c": 3.081}, "sites": [["Ti", "3f", 0.4055, 0, 0], ["Fe", "2d", "1/3", "2/3", 0.5], ["Sn", "3g", 0.7444, 0, 0.5]]}}, "values": {"formation_energy_eV_per_atom": -0.18, "energy_above_hull_meV_per_atom": 95, "cohesive_energy_eV_per_atom": 4.33, "band_gap_eV": 0.0, "states_at_fermi_level_per_eV_per_atom": 0.35, "unenhanced_sommerfeld_coefficient_mJ_per_K2_per_mol_of_atoms": 0.82, "density_g_per_cm3": 7.39, "volume_Å3_per_atom": 17.18, "magnetic_order": "antiferromagnetic", "kind_of_order_is_decided_in_this_method": true, "net_moment_μB_per_formula_unit": 0.0, "formation_energy_with_spin_orbit_eV_per_atom": -0.18, "band_gap_with_spin_orbit_eV": 0.0, "states_at_fermi_level_with_spin_orbit_per_eV_per_atom": 0.35, "dimensions_of_bonding": 3, "is_polar": false, "nearest_neighbours_Å": {"Ti–Fe": 2.67, "Fe–Sn": 2.68}, "neighbours": {"Ti": "4 Fe at 2.67 Å, 6 Sn (2 at 2.88 and 4 at 2.96 Å) and 2 Ti at 3.14 Å", "Fe": "6 Ti at 2.67 Å, 3 Sn at 2.68 Å and 2 Fe at 3.14 Å", "Sn": "2 Fe at 2.68 Å, 6 Ti (2 at 2.88 and 4 at 2.96 Å) and 4 Sn (2 at 3.14 and 2 at 3.16 Å)"}, "lowest_mixture_of_other_formulas": [{"formula": "Ti6Sn5", "space_group": "P6_3/mmc", "share_of_atoms": 0.516, "formation_energy_eV_per_atom": -0.397, "structure_is_from": "the Materials Project"}, {"formula": "Fe", "share_of_atoms": 0.25}, {"formula": "Ti2Sn3", "space_group": "Cmce", "share_of_atoms": 0.234, "formation_energy_eV_per_atom": -0.303, "structure_is_from": "the Materials Project"}], "energy_above_that_mixture_meV_per_atom": 95}, "notes_on_the_results": {"notes": ["The formation energy is relative to ω-Ti (lower in r²SCAN than its usual form), ferromagnetic bcc Fe and grey Sn."]}, "run_times": {"relaxation_and_ground_state": ["The learned potential PET-OMat, first guess at the structure, which DFT may not use (8 atoms): 14 s on 4 vCPUs (Intel Xeon).", "r²SCAN single point, 4 runs (8 atoms, spin-polarised): from 82 s (128 k-points) to 2.9 min (432 k-points, light settings) on 4 vCPUs (Intel Xeon), summing to 8.9 min.", "r²SCAN relaxation, 3 runs (spin-polarised): from 12 s (8 atoms, 324 k-points, 6 steps) to 39 s (16 atoms, 162 k-points, 5 steps) on 16 vCPUs, summing to 64 s.", "r²SCAN single point, 10 runs: from 20 s (8 atoms, 468 k-points, light settings) to 2.0 min (16 atoms, 162 k-points, spin-polarised, light settings) on 4 vCPUs (Intel Xeon), summing to 8.5 min.", "r²SCAN single point, 10 runs (spin-polarised): from 16 s (16 atoms, 252 k-points, light settings) to 98 s (32 atoms, 144 k-points, light settings) on 16 vCPUs, summing to 5.2 min.", "r²SCAN single point with band energies (8 atoms, 784 k-points, bands at 222 k-points, spin-polarised): 23 s on 16 vCPUs (AMD EPYC).", "r²SCAN single point with density of states (8 atoms, 144 k-points, 1,152-point k-mesh for the density of states, spin-polarised): 27 s on 16 vCPUs (Intel Xeon).", "r²SCAN+SOC single point with density of states (8 atoms, 144 k-points, 1,152-point k-mesh for the density of states): 27 s on 16 vCPUs (AMD EPYC).", "Together these used 3.2 vCPU-hours."]}}